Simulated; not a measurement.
{"formula": "AlNbO4", "space_group": "C2/m", "property": "electronic permittivity and Born charges", "method": {"name": "HSE06 perturbation theory, with the ions held, on the structure from r²SCAN", "program": "dft", "known_error": "In our tests of HSE06 on 19 crystals without moments, the electronic permittivity was typically 2% from the measured one, and at worst 35% too low."}, "notes": ["The indices and the reflectance, at normal incidence, hold well below the gap and above the vibrations, and the polarisability is by Clausius and Mossotti's relation. A single permittivity is a mean over directions, and the single index and the reflectance follow from the mean electronic permittivity. The principal indices are listed lowest first, and the birefringence is their spread.", "Tensors have x along a and y in the plane of a and b, and a Born tensor is that of the atom at its site's listed position, with a row for each direction of the field. An element's sites are numbered in the structure's order.", "The structure's stability wasn't tested in HSE06.", "The remaining notes are on the crystal's structure and ground state.", "A crystal with this formula and space group has been made, but this one began from another, predicted structure, and needn't have the same arrangement of atoms.", "In a wide-gap oxide of Ti, V, Nb, Ta, Mo or W, the gap in r²SCAN is typically 0 to 15% below the measured edge of absorption, by our tests."], "caution": "The crystal's structure or ground state is in some doubt; see the notes after the results.", "values": {"electronic_permittivity": 3.75, "refractive_index": 1.94, "principal_refractive_indices": [1.914, 1.936, 1.957], "birefringence": 0.043, "reflectance_below_the_gap": 0.102, "electronic_polarisability_Å3_per_formula_unit": 8.06, "electronic_permittivity_tensor": [[3.73, 0, -0.08], [0, 3.75, 0], [-0.08, 0, 3.76]], "born_charges_e": [{"site": "Al1", "mean": 3.49, "tensor": [[3.67, 0, 0.73], [0, 2.98, 0], [0.04, 0, 3.8]]}, {"site": "Al2", "mean": 3.46, "tensor": [[3.6, 0, -0.27], [0, 2.94, 0], [0.21, 0, 3.83]]}, {"site": "Nb1", "mean": 5.71, "tensor": [[5.0, 0, -0.28], [0, 6.7, 0], [-0.07, 0, 5.44]]}, {"site": "Nb2", "mean": 5.51, "tensor": [[5.54, 0, -0.67], [0, 5.86, 0], [-0.67, 0, 5.14]]}, {"site": "O1", "mean": -2.29, "tensor": [[-3.84, 0, -0.79], [0, -1.09, 0], [-0.55, 0, -1.93]]}, {"site": "O2", "mean": -2.42, "tensor": [[-3.75, 0, 0.81], [0, -1.17, 0], [0.71, 0, -2.33]]}, {"site": "O3", "mean": -2.06, "tensor": [[-1.04, 0, 0.24], [0, -1.11, 0], [0.14, 0, -4.03]]}, {"site": "O4", "mean": -1.93, "tensor": [[-0.98, 0, -0.02], [0, -0.99, 0], [-0.13, 0, -3.82]]}, {"site": "O5", "mean": -2.48, "tensor": [[-1.57, 0, 0.02], [0, -4.28, 0], [0.07, 0, -1.61]]}, {"site": "O6", "mean": -2.24, "tensor": [[-2.28, 0, 0.39], [0, -2.34, 0], [0.2, 0, -2.09]]}, {"site": "O7", "mean": -2.51, "tensor": [[-1.41, 0, 0.19], [0, -5.09, 0], [-0.01, 0, -1.03]]}, {"site": "O8", "mean": -2.25, "tensor": [[-2.95, 0, -0.36], [0, -2.41, 0], [0.04, 0, -1.38]]}]}, "structure": {"cell": {"a": 12.052, "b": 3.76, "c": 13.015, "beta": 106.65}, "sites": [["Al", "4i", 0.0946, 0, 0.3439], ["Al", "4i", 0.195, 0, 0.1537], ["Nb", "4i", 0.1074, 0, 0.8655], ["Nb", "4i", 0.1979, 0, 0.6347], ["O", "4i", 0.0573, 0, 0.188], ["O", "4i", 0.0621, 0, 0.683], ["O", "4i", 0.1332, 0, 0.0086], ["O", "4i", 0.1379, 0, 0.4924], ["O", "4i", 0.258, 0, 0.3223], ["O", "4i", 0.269, 0, 0.8289], ["O", "4i", 0.3522, 0, 0.1469], ["O", "4i", 0.3693, 0, 0.6525]], "relaxed_in": "r²SCAN", "starting_structure": "a calculated one from the Materials Project"}, "ground_state": {"method": "r²SCAN", "program": "dft", "energy_above_hull_meV_per_atom": 39, "magnetic_order": "none"}, "notes_on_the_results": {"notes": ["The remaining notes are on the crystal's structure and ground state.", "The crystal lies 39 meV per atom above another structure of this formula, one from the Materials Project in space group C2/m too but with its atoms arranged differently."]}, "run_times": {"this_property": ["HSE06 single point (24 atoms, 12 k-points): 9 s on 16 vCPUs (Intel Xeon).", "HSE06 DFPT permittivity and Born charges with their ground state (24 atoms, 12 k-points, further k-points of its own for the field's response): 50 s on 16 vCPUs (Intel Xeon).", "Together these used 16 vCPU-minutes."]}}